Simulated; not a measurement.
{"formula": "BaPd2Zn", "space_group": "R-3m", "property": "Bader charges", "method": {"name": "r²SCAN, with Bader's analysis of the density", "program": "our DFT code", "known_error": "In our tests on over 100 crystals, our DFT code's and VASP's mean charges of an element differed by 0.01 e in the median, and by about 0.3 e at most, in perchlorates, where our DFT code's match a calculation with all the electrons."}, "notes": ["A Bader charge is not an oxidation state: in a salt it's usually smaller, and in an alloy it also counts how the atoms share the space.", "Our own script averages the atoms' charges, and gives any maximum of the density on a bond between two like atoms of a non-metal or metalloid to those atoms.", "Electrons between the atoms, as in an electride, count as an atom's unless the density has a maximum there."], "values": {"mean_charges_e": {"Ba": 1.24, "Pd": -0.7, "Zn": 0.16}, "mean_basin_volumes_Å3": {"Ba": 28.4, "Pd": 23.8, "Zn": 17.6}}, "structure": {"cell": {"a": 4.447, "c": 16.392}, "sites": [["Ba", "3a", 0, 0, 0], ["Pd", "6c", 0, 0, 0.1956], ["Zn", "3b", 0, 0, 0.5]], "relaxed_in": "r²SCAN", "starting_structure": "a calculated one from the Open Quantum Materials Database"}, "ground_state": {"method": "r²SCAN", "program": "our DFT code", "energy_above_hull_meV_per_atom": 38, "magnetic_order": "none"}, "run_times": {"this_property": ["Our DFT code, r²SCAN single point with Bader charges (4 atoms, 2,560 k-points): 29 s on 4 vCPUs (AMD EPYC)."]}}